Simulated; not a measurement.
{"formula": "Y3Au3Sb4", "space_group": "I-43d", "property": "electronic permittivity and Born charges", "method": {"name": "HSE06 perturbation theory, with the ions held, on the structure from r²SCAN", "program": "dft", "known_error": "In our tests of HSE06 on 19 crystals without moments, the electronic permittivity was typically 2% from the measured one, and at worst 35% too low."}, "notes": ["Those differ slightly, which adds to the error of any difference between the runs, and can by itself fail a check.", "The structure's stability wasn't tested in HSE06.", "The values leave out spin–orbit coupling."], "caution": "Some of these results are doubtful; see the notes after them.", "values": {"electronic_permittivity": null, "refractive_index": null, "principal_refractive_indices": null, "birefringence": null, "reflectance_below_the_gap": null, "electronic_polarisability_Å3_per_formula_unit": null, "electronic_permittivity_tensor": null, "born_charges_e": null}, "structure": {"cell": {"a": 9.908}, "sites": [["Y", "12a", 0.375, 0, 0.25], ["Au", "12b", 0.875, 0, 0.25], ["Sb", "16c", 0.0867, 0.0867, 0.0867]], "relaxed_in": "r²SCAN", "starting_structure": "a measured one from the Crystallography Open Database"}, "ground_state": {"method": "r²SCAN", "program": "dft", "energy_above_hull_meV_per_atom": 0, "magnetic_order": "none"}, "notes_on_the_results": {"notes": ["The numbers that follow are only as calculated, and are too unsure to count as results. The response to a field didn't converge with the k-points of our usual mesh, and no finer one was run.", "Electronic permittivity ε∞, with the ions held: 19.21. Well below the gap and above the vibrations, the mean gives a refractive index of 4.383.", "Born charges in e, as means over directions: Y +3.36 (principal values +2.87, +2.87 and +4.34), Au −0.95, Sb −1.80 (principal values −2.25, −1.58 and −1.58).", "Where the gap without exact exchange is narrow or closed, as it is here, HSE06's electronic permittivity can be far off.", "The remaining notes are on the crystal's structure and ground state.", "Without spin–orbit coupling, a narrow gap in r²SCAN of a compound of Sb, Te, Hg or Tl can be too wide as well as too narrow."]}, "run_times": {"this_property": ["HSE06 single point (20 atoms, 3×3×3 k-mesh): 58 s on 16 vCPUs (AMD EPYC).", "HSE06 DFPT permittivity and Born charges with their ground state (20 atoms, 3×3×3 k-mesh): 9.0 min on 32 vCPUs (AMD EPYC).", "r²SCAN DFPT permittivity and Born charges with their ground state (20 atoms, 3×3×3 k-mesh): 73 s on 16 vCPUs (AMD EPYC).", "r²SCAN DFPT permittivity and Born charges with their ground state (20 atoms, 4×4×4 k-mesh, further k-points of its own for the field's response): 1.9 min on 16 vCPUs (AMD EPYC).", "Together these used 5.9 vCPU-hours."]}}